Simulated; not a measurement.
{"formula": "In6Se7", "space_group": "P2_1/m", "property": "point defect", "of": {"defect": "As on Se's site", "site": ["Se", "2e", 0.2429, 0.25, 0.2262]}, "method": {"name": "HSE06 supercell at one k-point, with the atoms held where r²SCAN+rVV10 left them after a search in PBEsol, and corrected for its size", "program": "VASP 6.6.1, with our DFT code for the band gap and the permittivities, and pydefect 0.10.1 for the correction", "known_error": "Only two deep acceptors' levels were checked, which were 0.06 and 0.13 eV deeper than measured; those tests had no host whose gap r²SCAN closes."}, "notes": ["A shallow level's depth isn't the hybrid's own, since the model takes its mass and permittivity from the study in r²SCAN."], "caution": "Some of these results are doubtful; see the notes after them.", "values": {"host_band_gap_eV": 0.31, "stable_charges": [0, -1], "transition_levels": [{"charges": "0/-1", "above_valence_band_eV": 0.0, "below_conduction_band_eV": 0.31, "kind": "shallow acceptor"}]}, "structure": {"cell": {"a": 9.465, "b": 4.065, "c": 17.705, "beta": 100.79}, "sites": [["In", "2e", 0.0172, 0.25, 0.1048], ["In", "2e", 0.0679, 0.25, 0.6253], ["In", "2e", 0.328, 0.25, 0.967], ["In", "2e", 0.4709, 0.25, 0.7725], ["In", "2e", 0.6471, 0.25, 0.4529], ["In", "2e", 0.8187, 0.25, 0.6873], ["Se", "2e", 0.1218, 0.25, 0.8412], ["Se", "2e", 0.1637, 0.25, 0.4938], ["Se", "2e", 0.2429, 0.25, 0.2262], ["Se", "2e", 0.5307, 0.25, 0.0933], ["Se", "2e", 0.5559, 0.25, 0.5926], ["Se", "2e", 0.7539, 0.25, 0.3192], ["Se", "2e", 0.8303, 0.25, 0.9674]], "relaxed_in": "r²SCAN+rVV10", "starting_structure": "a calculated one from the Materials Project"}, "ground_state": {"method": "r²SCAN+rVV10", "program": "our DFT code", "energy_above_hull_meV_per_atom": 16, "magnetic_order": "none"}, "notes_on_the_results": {"notes": ["Charges from +1 to −1 were calculated, in a supercell of 78 atoms whose images lie 9.5 Å apart. There, at one mean-value k-point, away from Γ, VASP relaxed eight defect structures with PBEsol, and then, with r²SCAN+rVV10, the best at each charge that the defect held. A relaxation stops, often at its first step in the second functional, once it is predicted to gain under 4 meV more in the first or 8 meV in the second, and that gain is counted. One that runs out of steps may have up to 50 meV left. The size correction (after Kumagai and Oba) uses a static permittivity of 24 to 55 by axis, from our DFT code's perturbation theory with r²SCAN. That functional gives this crystal a direct gap of only 0.06 eV, so the permittivity is a rough one, from a coarse k-mesh that avoids the points of high symmetry. Of three sites it is on the one that is lowest at a charge of −1, by 0.14 and 0.22 eV in PBEsol. Its other charges were started only there, and on another site its levels may differ. Of the seven sites that Se has, only three were calculated.", "VASP then ran HSE06 on three of the defect's structures and on the perfect cell, with the atoms held. Those are the states that were stable in r²SCAN or might become so, and the hybrid hasn't tested any other charge. The valence-band top is the perfect cell's highest level, moved by r²SCAN's step from its k-point to the true top, and the gap of 0.3 eV is HSE06's by our DFT code.", "As the Fermi level rises through the gap, the defect's charge goes from 0 to −1. (0/−1) is shallow: no deeper state of its hole was found, and a hydrogen-like model with a calculated band mass of 0.32 free-electron masses binds it by under 0.01 eV. No positive state was found to be stable in the gap (though the crossing (+1/−1) lies only 0.09 eV inside the valence band).", "Counting from the valence-band top, the study from r²SCAN+rVV10's energies, in the same gap, has (0/−1) shallow, under 0.01 eV from the valence-band top by a hydrogen-like model.", "At a charge of −1, it has 5 In at 2.64 to 3.19 Å, where Se had 5 In at 2.67 to 3.38 Å.", "With so narrow a gap in r²SCAN the bands are far from parabolic, so the band mass is rough, and so is a shallow level's depth. Only the nearest neighbours are listed, so longer bonds may be left out.", "In r²SCAN+rVV10 the crystal's bands meet or nearly do, so its step to the valence-band top is rough.", "The remaining notes are on the crystal's structure and ground state.", "The ground state's bands, in r²SCAN+rVV10, touch or overlap only slightly, and that functional can close a real gap."]}, "run_times": {"this_property": ["Our DFT code, r²SCAN single point (26 atoms, 16 k-points): 12 s on 4 vCPUs (AMD EPYC 9R05).", "Our DFT code, r²SCAN single point (26 atoms, 60 k-points): 17 s on 16 vCPUs (AMD EPYC).", "Our DFT code, r²SCAN single point with band energies, 4 runs (26 atoms): from 14 s (36 k-points, bands at 22 k-points) to 46 s (36 k-points, bands at 113 k-points) on 16 vCPUs (AMD EPYC), summing to 98 s.", "Our DFT code, HSE06 single point with band energies, 2 runs (26 atoms, 18 k-points): 5.1 min (bands at 5 k-points) and 6.7 min (bands at 2 k-points) on 32 vCPUs (AMD EPYC).", "Our DFT code, r²SCAN DFPT permittivity and Born charges with their ground state (26 atoms, 18 k-points): 13 min on 16 vCPUs (AMD EPYC).", "Our DFT code, r²SCAN DFPT Γ-point phonons with their ground state (26 atoms, 18 k-points): 97 min on 16 vCPUs (AMD EPYC).", "pydefect, finite-size charge corrections, 10 runs: 2 to 3 s each on 4 vCPUs (AMD EPYC), summing to 29 s.", "Its runs, timed or not, include those on the perfect crystal, and the semilocal search for the defect's structures."]}}